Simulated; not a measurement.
{"formula": "Sr3CaSe4", "space_group": "Cmmm", "property": "band gap", "method": {"name": "HSE06, without phonons or spin–orbit coupling, but for the values that name the coupling", "program": "dft", "known_error": "In our tests on 150 semiconductors to which it gave 1 to 4 eV, HSE06 missed the measured gap by 0.3 eV on average, and was up to about 1 eV too narrow in ionic ones."}, "notes": ["The change that spin–orbit coupling makes to the gap is from HSE06 made self-consistent with it.", "In our tests on 16 gaps under 4 eV, HSE06 with the coupling was 0.2 eV narrower than measured on average, and it can be 1 eV narrower in an ionic crystal.", "Coordinates of k are in the reciprocal axes of the conventional cell."], "values": {"band_gap_eV": 3.02, "gap_type": "direct", "valence_top_at": "Γ", "conduction_bottom_at": "Γ", "least_direct_gap_eV": 3.02, "band_gap_with_spin_orbit_eV": 2.88, "least_direct_gap_with_spin_orbit_eV": 2.88}, "structure": {"cell": {"a": 8.717, "b": 12.323, "c": 4.357}, "sites": [["Sr", "2a", 0, 0, 0], ["Sr", "4f", 0.25, 0.25, 0.5], ["Ca", "2b", 0.5, 0, 0], ["Se", "4h", 0.2585, 0, 0.5], ["Se", "4i", 0, 0.2544, 0]], "relaxed_in": "r²SCAN+rVV10", "starting_structure": "a calculated one from the Alexandria database"}, "ground_state": {"method": "r²SCAN+rVV10", "program": "dft", "energy_above_hull_meV_per_atom": 12, "band_gap_eV": 2.54, "magnetic_order": "none"}, "notes_on_the_results": {"notes": ["The conduction bands are as low at the zone-boundary point k = (0, 1, 0.5), to within 0.01 eV."]}, "run_times": {"this_property": ["HSE06 single point with band energies, 2 runs (8 atoms, bands at 3 k-points): 20 s (45 k-points) and 29 s (54 k-points) on 16 vCPUs (AMD EPYC).", "r²SCAN+SOC single point with band energies (8 atoms, 32 k-points, with a search for the band edges over many further k-points): 12 s on 16 vCPUs (AMD EPYC).", "HSE06+SOC single point with band energies (8 atoms, 45 k-points, bands at 1 k-point): 2.4 min on 16 vCPUs (AMD EPYC).", "r²SCAN single point, 2 runs (8 atoms): 7 s (54 k-points) and 12 s (180 k-points) on 4 vCPUs (AMD EPYC).", "r²SCAN single point with band energies, 2 runs (8 atoms, 54 k-points): 18 s (bands at 31 k-points) and 25 s (bands at 72 k-points) on 4 vCPUs (AMD EPYC).", "Together these used 59 vCPU-minutes."]}}